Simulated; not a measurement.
{"formula": "CsKZnI4", "space_group": "P2_1/m", "property": "relaxed structure and formation energy", "method": {"name": "r²SCAN+rVV10", "program": "our DFT code"}, "notes": ["A learned potential took the relaxation's first steps, and DFT finished it. No distortion of lower symmetry was looked for, except any that an order of spins or orbitals brings, so the crystal may be unstable against one.", "The values with spin–orbit coupling rest on a further run, with no atom moved. All the others leave it out. In our tests on six compounds, our DFT code and VASP differed by 0.01 eV per atom on average in the coupling's effect on the formation energy.", "The hull is built from a list of measured and predicted phases of these elements, in the same method. Most of those were relaxed by a learned potential and then loosely by DFT, which in a few left the potential's cell as it was.", "A label such as I1 counts that element's sites, in the structure's order.", "The formation energy is relative to bcc Cs, bcc K, hcp Zn and solid I₂.", "Our list of phases has no other structure of this formula, so none was compared.", "The gap of a halide in r²SCAN+rVV10 is typically 25 to 35% too narrow, by our tests.", "With spin–orbit coupling a gap in r²SCAN+rVV10 is usually too narrow, so it needn't be nearer the real one than the gap without."], "values": {"formation_energy_eV_per_atom": -1.317, "energy_above_hull_meV_per_atom": 0, "cohesive_energy_eV_per_atom": 2.63, "band_gap_eV": 3.65, "gap_is_direct": true, "least_direct_gap_eV": 3.65, "density_g_per_cm3": 4.18, "volume_Å3_per_atom": 42.25, "magnetic_order": "none", "formation_energy_with_spin_orbit_eV_per_atom": -1.302, "band_gap_with_spin_orbit_eV": 3.41, "least_direct_gap_with_spin_orbit_eV": 3.41, "dimensions_of_bonding": 3, "is_polar": false, "nearest_neighbours_Å": {"Zn–I": 2.6, "K–I": 3.5, "Cs–I": 3.76}, "neighbours": {"Cs": "8 I at 3.76 to 4.14 Å [1 more I at 4.62 Å]", "K": "9 I at 3.50 to 4.28 Å and 2 Zn at 3.81 and 4.17 Å", "Zn": "4 I (1 at 2.60 and 3 at 2.61 Å) [ZnI₄ tetrahedron, angles 107 to 115°]", "I1": "1 Zn at 2.60 Å, 1 K at 3.59 Å and 3 Cs (1 at 3.96 and 2 at 4.14 Å)", "I2": "1 Zn at 2.61 Å, 4 K (1 at 3.50, 1 at 4.03 and 2 at 4.28 Å) and 1 Cs at 3.76 Å", "I3": "1 Zn at 2.61 Å, 2 K at 3.61 Å and 2 Cs at 3.90 and 3.97 Å"}, "lowest_mixture_of_other_formulas": [{"formula": "K2ZnI4", "space_group": "P2_1", "share_of_atoms": 0.5, "formation_energy_eV_per_atom": -1.269, "structure_is_by_analogy": true}, {"formula": "Cs2ZnI4", "space_group": "P2_1/m", "share_of_atoms": 0.5, "formation_energy_eV_per_atom": -1.361, "structure_is_by_analogy": true}], "energy_above_that_mixture_meV_per_atom": -2}, "structure": {"cell": {"a": 7.286, "b": 8.125, "c": 10.764, "beta": 111.84}, "sites": [["Cs", "2e", 0.2141, 0.25, 0.4186], ["K", "2e", 0.3012, 0.25, 0.959], ["Zn", "2e", 0.685, 0.25, 0.796], ["I", "2e", 0.8912, 0.25, 0.6445], ["I", "2e", 0.8901, 0.25, 0.0527], ["I", "4f", 0.457, 0.5091, 0.7434]], "relaxed_in": "r²SCAN+rVV10", "before_relaxation": {"source": "a calculated one from the Alexandria database", "space_group": "P2_1/m", "cell": {"a": 8.086, "b": 8.3, "c": 10.494, "beta": 108.58}, "sites": [["Cs", "2e", 0.2321, 0.25, 0.4308], ["K", "2e", 0.2707, 0.25, 0.9464], ["Zn", "2e", 0.7095, 0.25, 0.81], ["I", "2e", 0.897, 0.25, 0.6436], ["I", "2e", 0.903, 0.25, 0.0638], ["I", "4f", 0.496, 0.5015, 0.7596]]}}, "notes_on_the_results": {"notes": ["No moments survive from a start with parallel spins.", "The band gap is direct, at Γ."], "on_the_method": {"known_error": "On compounds with a large volume per atom in our tests, it missed measured formation enthalpies by 0.06 eV per atom and volumes by 1.7% on average. Its competing phases and elements may have used any of our builds. Put on one zero, their energies agreed within 0.13 meV per atom in nine of ten, but about one magnetic run in fifty ended in another state."}}, "run_times": {"relaxation_and_ground_state": ["The learned potential PET-MAD, first guess at the structure, which DFT may not use (14 atoms): 13 s on 4 vCPUs (AMD EPYC).", "Our DFT code, r²SCAN+rVV10 single point (14 atoms, 20 k-points, spin-polarised): 23 s on 16 vCPUs (Intel Xeon).", "Our DFT code, r²SCAN+rVV10 single point (14 atoms, 12 k-points): 15 s on 4 vCPUs (Intel Xeon).", "Our DFT code, r²SCAN+rVV10 relaxation, 3 runs (14 atoms): from 10 s (24 k-points, 2 steps) to 37 s (20 k-points, 9 steps) on 16 vCPUs (Intel Xeon), summing to 62 s.", "Our DFT code, r²SCAN+rVV10 single point with band energies (14 atoms, 24 k-points, bands at 68 k-points): 22 s on 16 vCPUs (Intel Xeon).", "Our DFT code, r²SCAN+rVV10 single point with band energies (14 atoms, 24 k-points, bands at 5 k-points): 23 s on 4 vCPUs (Intel Xeon).", "Our DFT code, r²SCAN+rVV10+SOC single point with band energies, 2 runs (14 atoms, 12 k-points): 20 s (bands at 12 k-points) and 38 s (with a search for the band edges over many further k-points) on 16 vCPUs (Intel Xeon).", "Together these used 47 vCPU-minutes."]}}